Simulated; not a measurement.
{"formula": "Ca6Sn2O", "space_group": "Fm-3m", "property": "Bader charges", "method": {"name": "r²SCAN, with Bader's analysis of the density", "program": "our DFT code", "known_error": "In our tests on over 100 crystals, our DFT code's and VASP's mean charges of an element differed by 0.01 e in the median, and by about 0.3 e at most, in perchlorates, where our DFT code's match a calculation with all the electrons."}, "notes": ["A Bader charge is not an oxidation state: in a salt it's usually smaller, and in an alloy it also counts how the atoms share the space.", "Our own script averages the atoms' charges, and gives any maximum of the density on a bond between two like atoms of a non-metal or metalloid to those atoms.", "The values leave out spin–orbit coupling."], "caution": "The crystal's structure or ground state is in some doubt; see the notes after the results.", "structure": {"cell": {"a": 9.831}, "sites": [["Ca", "24e", 0.2441, 0, 0], ["Sn", "8c", 0.25, 0.25, 0.25], ["O", "4a", 0, 0, 0]], "relaxed_in": "r²SCAN", "starting_structure": "a calculated one from the Alexandria database"}, "values": {"mean_charges_e": {"Ca": 1.29, "Sn": -2.59, "O": -1.57}, "mean_basin_volumes_Å3": {"Ca": 16.0, "Sn": 56.7, "O": 16.2}, "electrons_outside_the_atoms_per_formula_unit": 0.99}, "ground_state": {"method": "r²SCAN", "program": "our DFT code", "energy_above_hull_meV_per_atom": 30, "magnetic_order": "none"}, "notes_on_the_results": {"notes": ["The density has maxima away from the nuclei, whose 0.99 electrons per formula unit belong to no atom.", "The basins leave out 5% of the cell, where the density is under 0.001 electrons per bohr³ or belongs to no atom.", "The remaining notes are on the crystal's structure and ground state.", "In r²SCAN, a gap as narrow as this crystal's is often half the real one, or less."]}, "run_times": {"this_property": ["Our DFT code, r²SCAN single point with Bader charges (9 atoms, 6×6×6 k-mesh): 6 s on 4 vCPUs (AMD EPYC)."]}}